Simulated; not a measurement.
{"formula": "Sr2LaSnSe5", "space_group": "Cmc2_1", "property": "relaxed structure and formation energy", "method": {"name": "r²SCAN+rVV10", "program": "dft"}, "notes": ["The values with spin–orbit coupling rest on a further run, with no atom moved. All the others leave it out.", "The hull is built from a list of measured and predicted phases of these elements, in the same method. Most of those were relaxed by a learned potential and then loosely by DFT, which in a few left the potential's cell as it was.", "The states at the Fermi level are averaged over about 0.1 eV.", "A label such as Sr1 counts that element's sites, in the structure's order.", "Our list of phases has no other structure of this formula, so none was compared."], "values": {"formation_energy_eV_per_atom": -1.756, "energy_above_hull_meV_per_atom": 100, "cohesive_energy_eV_per_atom": 4.54, "band_gap_eV": 0.0, "states_at_fermi_level_per_eV_per_atom": 0.23, "unenhanced_sommerfeld_coefficient_mJ_per_K2_per_mol_of_atoms": 0.54, "density_g_per_cm3": 5.27, "volume_Å3_per_atom": 28.98, "magnetic_order": "none", "formation_energy_with_spin_orbit_eV_per_atom": -1.754, "band_gap_with_spin_orbit_eV": 0.0, "states_at_fermi_level_with_spin_orbit_per_eV_per_atom": 0.22, "dimensions_of_bonding": 3, "is_polar": true, "nearest_neighbours_Å": {"Sn–Se": 2.59, "La–Se": 2.92, "Sr–Se": 3.18}, "neighbours": {"Sr1 and Sr2": "8 Se at 3.18 to 3.52 Å", "La": "6 Se at 2.92 to 3.08 Å [LaSe₆ octahedron, angles 82 to 99°]", "Sn": "5 Se at 2.59 to 3.02 Å [distorted SnSe₅ trigonal bipyramid]", "Se1": "2 Sn at 2.65 Å (115° apart), 1 La at 3.08 Å and 2 Sr at 3.31 and 3.46 Å", "Se2": "2 La at 3.00 Å and 3 Sr (1 at 3.18 and 2 at 3.22 Å)", "Se3": "1 Sn at 2.91 Å, 2 La at 3.03 Å and 3 Sr (2 at 3.41 and 1 at 3.52 Å)", "Se4": "1 La at 2.92 Å, 1 Sn at 3.02 Å and 4 Sr (2 at 3.27 and 2 at 3.32 Å)", "Se5": "1 Sn at 2.59 Å and 4 Sr (2 at 3.23 and 2 at 3.27 Å)"}, "lowest_mixture_of_other_formulas": [{"formula": "SrSe", "space_group": "Fm-3m", "share_of_atoms": 0.444, "formation_energy_eV_per_atom": -2.388, "structure_is_from": "the Materials Project"}, {"formula": "La2SnSe5", "space_group": "Pbam", "share_of_atoms": 0.444, "formation_energy_eV_per_atom": -1.667, "structure_is_by_analogy": true}, {"formula": "SnSe", "space_group": "Pnma", "share_of_atoms": 0.111, "formation_energy_eV_per_atom": -0.478, "structure_is_from": "the Materials Project"}], "energy_above_that_mixture_meV_per_atom": 100}, "structure": {"cell": {"a": 4.456, "b": 18.271, "c": 12.816}, "sites": [["Sr", "4a", 0, 0.1116, 0], ["Sr", "4a", 0, 0.1314, 0.3772], ["La", "4a", 0, 0.2134, 0.6713], ["Sn", "4a", 0, 0.465, 0.2296], ["Se", "4a", 0, 0.0489, 0.62], ["Se", "4a", 0, 0.2852, 0.0147], ["Se", "4a", 0, 0.3202, 0.3238], ["Se", "4a", 0, 0.3727, 0.6854], ["Se", "4a", 0, 0.4923, 0.9226]], "relaxed_in": "r²SCAN+rVV10", "before_relaxation": {"source": "a calculated one from the Alexandria database", "space_group": "Cmc2_1", "cell": {"a": 4.436, "b": 18.496, "c": 13.059}, "sites": [["Sr", "4a", 0, 0.1116, 0], ["Sr", "4a", 0, 0.1326, 0.3756], ["La", "4a", 0, 0.213, 0.6684], ["Sn", "4a", 0, 0.4652, 0.2296], ["Se", "4a", 0, 0.0498, 0.6122], ["Se", "4a", 0, 0.284, 0.0135], ["Se", "4a", 0, 0.321, 0.3199], ["Se", "4a", 0, 0.3712, 0.685], ["Se", "4a", 0, 0.4917, 0.923]]}}, "notes_on_the_results": {"notes": ["DFT reaches this structure both by itself and after a learned potential has taken the relaxation's first steps. No distortion of lower symmetry was looked for, except any that an order of spins or orbitals brings, so the crystal may be unstable against one.", "Through its 8 Se, Sr1 shares faces with 3 Sr, edges with 3 Sr, 3 La and 4 Sn, and corners with 4 Sr and 3 La. Through its 8 Se, Sr2 shares faces with 3 Sr and 1 La, edges with 3 Sr, 2 La and 2 Sn, and corners with 4 Sr, 2 La and 3 Sn. Through its 6 Se, La shares a face with 1 Sr, edges with 5 Sr, 2 La and 2 Sn, and corners with 5 Sr and 1 Sn. Through its 5 Se, Sn shares edges with 6 Sr and 2 La, and corners with 3 Sr, 1 La and 2 Sn (Sn–Se–Sn 115°).", "The formation energy is relative to fcc Sr (ferromagnetic in r²SCAN+rVV10, unlike the real metal; the moments lower that metal by about 8 meV per Sr atom), double hcp La, grey Sn and trigonal Se.", "No lower state came from starting with parallel or opposed spins.", "Its electrons could fill whole bands, but these overlap the next by at least 1.30 eV."], "on_the_method": {"known_error": "On compounds with a large volume per atom in our tests, it missed measured formation enthalpies by 0.06 eV per atom and volumes by 1.7% on average. Its competing phases and elements may have used any of our builds. Put on one zero, their energies agreed within 0.13 meV per atom in nine of ten, but about one magnetic run in fifty ended in another state."}}, "run_times": {"relaxation_and_ground_state": ["The learned potential PET-MAD, first guess at the structure, which DFT may not use (18 atoms): 16 s on 4 vCPUs (AMD EPYC).", "r²SCAN+rVV10 single point, 2 runs (18 atoms, 20 k-points, spin-polarised): 54 to 61 s each on 4 vCPUs (Intel Xeon).", "r²SCAN+rVV10 single point, 10 runs: from 13 s (18 atoms, 80 k-points, light settings) to 89 s (18 atoms, 80 k-points, spin-polarised, light settings) on 16 vCPUs, summing to 7.3 min.", "r²SCAN+rVV10 relaxation, 3 runs (18 atoms): from 47 s to 66 s (both of those: 24 k-points, spin-polarised, 6 steps) on 16 vCPUs (Intel Xeon), summing to 3.0 min.", "r²SCAN+rVV10 single point with band energies (18 atoms, 120 k-points, bands at 99 k-points): 34 s on 16 vCPUs (AMD EPYC).", "r²SCAN+rVV10 single point with density of states (18 atoms, 60 k-points, 480-point k-mesh for the density of states): 24 s on 16 vCPUs (AMD EPYC).", "r²SCAN+rVV10+SOC single point with density of states (18 atoms, 60 k-points, 480-point k-mesh for the density of states): 78 s on 16 vCPUs (AMD EPYC).", "Together these used 3.5 vCPU-hours."]}}